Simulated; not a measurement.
{"formula": "NaLiScCl5", "space_group": "C2/c", "property": "refractive index and optical absorption", "method": {"name": "r²SCAN+rVV10 by independent particles, moved to HSE06's gap, without excitons, local fields, phonons or spin–orbit coupling", "program": "dft", "known_error": "In our tests on 54 crystals with direct gaps over 1.2 eV, it missed the refractive index measured below the gap by 3% on average, while Abbe numbers were about a quarter too high, and absorption near the edge was often only half the measured."}, "notes": ["The onsets rest on HSE06's gap, which is too narrow in such halides, and leave out excitons, which lower a real edge and so take back part of that error. In our tests on five, that gap lay from 1.5 eV under the measured edge of absorption to 0.3 above it.", "The remaining notes are on the crystal's structure and ground state.", "The gap of a halide in r²SCAN+rVV10 is typically 25 to 35% too narrow, by our tests."], "values": {"refractive_index_at_long_wavelengths": 1.72, "electronic_permittivity": 2.95, "refractive_index_at_589_nm": 1.75, "refractive_index_at_589_nm_by_polarisation": {"at 5° from c": 1.74, "along b": 1.75, "nearly perpendicular to the bc plane": 1.76}, "birefringence_at_long_wavelengths": 0.018, "birefringence_at_589_nm": 0.019, "abbe_number": 33, "onset_of_direct_absorption_at_1_per_μm_eV": 5.35, "onset_above_band_gap_eV": 0.09, "onset_of_direct_absorption_at_10_per_μm_eV": 5.52, "direct_absorption_at_589_nm_per_μm": 0, "efficiency_of_an_ideal_solar_cell_0.5_μm_thick_by_direct_absorption_percent": 0.0}, "structure": {"cell": {"a": 7.798, "b": 11.463, "c": 9.161, "beta": 111.29}, "sites": [["Na", "4e", 0, 0.3824, 0.25], ["Li", "4e", 0, 0.6966, 0.25], ["Sc", "4a", 0, 0, 0], ["Cl", "4e", 0, 0.092, 0.25], ["Cl", "8f", 0.1433, 0.1833, 0.6283], ["Cl", "8f", 0.1839, 0.4265, 0.9512]], "relaxed_in": "r²SCAN+rVV10", "starting_structure": "a calculated one from the Alexandria database"}, "ground_state": {"method": "r²SCAN+rVV10", "program": "dft", "energy_above_hull_meV_per_atom": 38, "magnetic_order": "none"}, "notes_on_the_results": {"notes": ["Every transition is moved up by 1.13 eV, which makes the least direct gap 5.26 eV, as in HSE06. That is also its band gap.", "The transition across r²SCAN+rVV10's least direct gap, at Γ, is weak: its Kane energy 2|p|²/m is 0.18 eV, as a mean over polarisations. The first transition at that point whose mean Kane energy is 1 eV or more lies 0.76 eV higher.", "Some polarisation reaches 1 per μm at 5.28 eV, and at 5.41 eV all of them do, a spread of 0.13 eV. The first polarisation lies along a and the last along b, 90° apart.", "Up to 12 eV, the mean ε₂, smoothed by 0.1 eV, has peaks of 3.6 at 5.9 eV and 2.4 at 7.8 eV."]}, "run_times": {"this_property": ["HSE06 single point with band energies (16 atoms, 18 k-points, bands at 4 k-points): 8 s on 16 vCPUs (AMD EPYC).", "r²SCAN+rVV10 single point with independent-particle optics (16 atoms, 45 k-points, 139 bands, k·p interpolation between the k-points): 2.2 min on 4 vCPUs (Intel Xeon).", "r²SCAN+rVV10 single point with independent-particle optics (16 atoms, 45 k-points, 1 k-point for the optics, 46 empty bands): 51 s on 4 vCPUs (Intel Xeon).", "Together these used 14 vCPU-minutes."]}}